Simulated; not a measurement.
{"formula": "LaP2", "space_group": "P2_1/c", "property": "effective masses", "method": {"name": "r²SCAN without spin–orbit coupling or phonons, as the bare bands' conductivity masses, averaged over each edge's carriers at 300 K", "program": "The DFT code and BoltzTraP2 26.3.1"}, "notes": ["A carrier's mass is the harmonic mean over directions.", "The distance to the next band is the least at one k-point, among the states within 0.1 eV of the edge.", "Coordinates of k are in the reciprocal axes of the conventional cell."], "caution": "Some of these results are doubtful; see the notes after them.", "structure": {"cell": {"a": 4.158, "b": 6.688, "c": 10.311, "beta": 105.61}, "sites": [["La", "4e", 0.0815, 0.1833, 0.3596], ["P", "4e", 0.312, 0.6206, 0.4542], ["P", "4e", 0.4689, 0.1661, 0.6623]], "relaxed_in": "r²SCAN", "starting_structure": "a calculated one from the Alexandria database"}, "values": {"electron_mass_mₑ": 0.4, "electron_masses_by_direction_mₑ": {"at 24° from the normal to the bc plane": 0.26, "along b": 0.43, "at 5° from [10−1]": 0.78}, "electron_density_of_states_mass_mₑ": 0.69, "effective_density_of_conduction_states_at_300_K_per_cm3": 1.4e+19, "conduction_bottom_at": "zone-boundary point k = (0, 0.5, 0.5)", "distance_to_the_next_conduction_band_eV": 0.0, "hole_mass_mₑ": 0.51, "hole_masses_by_direction_mₑ": {"along b": 0.32, "at 26° from [101]": 0.42, "at 21° from [10−1]": 2.6}, "hole_density_of_states_mass_mₑ": 0.67, "effective_density_of_valence_states_at_300_K_per_cm3": 1.4e+19, "valence_top_at": "zone-boundary point k = (0.5, 0, 0)", "distance_to_the_next_valence_band_eV": 0.54}, "ground_state": {"method": "r²SCAN", "program": "dft", "energy_above_hull_meV_per_atom": 11, "magnetic_order": "none"}, "notes_on_the_results": {"notes": ["Two bands meet at the conduction bottom.", "The gap of these bands, 0.13 eV, is well under HSE06's with spin–orbit coupling, 0.26, so a light band's mass is probably too light.", "The remaining notes are on the crystal's structure and ground state.", "The crystal lies 11 meV per atom above another structure of this formula, a measured one (COD 1540873) in space group Cc.", "In r²SCAN, a gap as narrow as this crystal's is often half the real one, or less."], "on_the_method": {"known_error": "These bands' gap is far from HSE06's, which our tests don't cover, and a light band's mass can then be off by a factor of two or more."}}, "run_times": {"this_property": ["r²SCAN single point with band energies, 6 runs (12 atoms, 84 k-points): from 12 s (bands at 63 k-points) to 25 s (bands at 276 k-points) on 16 vCPUs (AMD EPYC), summing to 1.9 min.", "BoltzTraP2, band interpolation and Boltzmann transport (12 atoms, 4 bands, 699 irreducible k-points): 26 s on 4 vCPUs (Intel Xeon).", "Together these used 32 vCPU-minutes."]}}